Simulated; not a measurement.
{"formula": "C2H7NS", "space_group": "Cc", "property": "lattice thermal conductivity", "of": {"temperature_K": 300}, "method": {"name": "the phonons' Boltzmann equation with three-phonon, four-phonon and isotope scattering, and wave-like tunnelling between branches, on forces from r²SCAN+rVV10", "program": "The DFT code, phono3py 4.13 and FourPhonon 1.3, with our own scripts for the force constants", "known_error": "In our tests near 300 K, some in PBEsol, crystals that were too anharmonic for this method or had imaginary modes came out at 0.3 to 4 times the measured value."}, "notes": ["An element's sites are numbered in the order in which the structure lists them.", "Wavevectors q are in the reciprocal axes of the conventional cell.", "The remaining notes are on the crystal's structure and ground state.", "In a crystal of molecules, the gap in r²SCAN+rVV10 was typically 35 to 45% narrower than by G₀W₀ in our tests."], "caution": "Some of these results are doubtful; see the notes after them.", "values": {"conductivity_W_per_m_K": null}, "structure": {"cell": {"a": 5.199, "b": 9.13, "c": 8.779, "beta": 100.13}, "sites": [["C", "4a", 0, 0.0039, 0], ["C", "4a", 0.2334, 0.4895, 0.8978], ["H", "4a", -0.0212, 0.3726, 0.244], ["H", "4a", 0.0829, 0.4628, 0.9661], ["H", "4a", 0.1428, 0.0354, 0.9282], ["H", "4a", 0.151, 0.2891, 0.4018], ["H", "4a", 0.2325, 0.4036, 0.8111], ["H", "4a", 0.3031, 0.3414, 0.2496], ["H", "4a", 0.4949, 0.4072, 0.5829], ["N", "4a", 0.1622, 0.3694, 0.3169], ["S", "4a", 0.0985, 0.1665, 0.6019]], "relaxed_in": "r²SCAN+rVV10", "starting_structure": "a measured one from the Crystallography Open Database"}, "ground_state": {"method": "r²SCAN+rVV10", "program": "dft", "energy_above_hull_meV_per_atom": 79, "magnetic_order": "none"}, "notes_on_the_results": {"notes": ["The conductivity isn't settled, since at 300 K the calculated widths of its phonons are on average 63.6% of their frequencies, counting none as over 100%, and we trust this perturbation theory only up to 8%. Without four-phonon scattering, whose calculated rates are unsure once they are so high, the mean width would be 14.3%. The fitted force constants give no imaginary phonon.", "Much of the heat would pass by tunnelling between modes, which this method overestimates in a crystal of weakly bound layers, chains or molecules. The solution itself came to 5.38 W/(m K), as a mean over directions. That and the figures below may be far off, and count as no values. In our tests, crystals that were too anharmonic mostly came out at 0.4 to 0.9 times their measured conductivities, but CuI at 4 times. The force constants were fitted to the forces in 142 randomly displaced supercells, with Born charges found by perturbation theory with r²SCAN.", "By direction, the solution came to 5.38 W/(m K) along a, 4.65 along b and 7.00 along c, and its principal values are 3.05, 4.65 and 8.43. The lowest lies 31° from the normal to b and c. The lowest isn't settled, since much of it is tunnelling between modes, which this method overestimates across weakly bound layers or chains. The middle principal value, 4.65, may be too high, since 100% of it is tunnelling between modes, which this method overestimates across weakly bound chains or molecules.", "The heat capacity is 1.47 MJ/(m³ K). In displacements as large as classical thermal motion's, the cubic forces are 14% of the harmonic ones. The strongest bonds set that figure, which says little of a loosely held atom. Over all the modes, most of which carry little heat, the phonons' widths are on average 63.6% of their frequencies, and would be 14.3% without four-phonon scattering. Four-phonon collisions make 56% of the scattering of those that carry the heat.", "Half of the heat is carried by phonons below 396 cm⁻¹, and nine tenths below 410, in a spectrum that reaches 3086 and whose widest gap runs from 1646 to 2780. Half is carried by free paths of over 0.75 nm, in modes that hold 3.3% of the heat capacity. Half is carried by phonons that are faster than 1.2 km/s, and half by those that live longer than 0.70 ps. These medians follow whichever modes still carry the heat, so more scattering can raise them.", "By frequency, in steps of 50 cm⁻¹ from zero, the shares of the heat are 13, 4, 4, 13, 0, 5, 0, 22 and 34%, with 4% above 450. By branch, counted from the lowest at each wavevector, the first 6 carry 5, 6, 3, 1, 0 and 1%, and the other 60 together 83%.", "These are the 8 modes with the largest shares of the heat on this mesh of 350 wavevectors, each with its number of equivalent wavevectors, its frequency, speed and lifetime, and their joint share: branch 1 at q = (0, 0, 1/5), ×2, 14 cm⁻¹, 2.4 km/s, 0.60 ps, 1.5%; branch 17 at q = (1/7, 1/5, 2/5), ×4, 402 cm⁻¹, 1.5 km/s, 1.6 ps, 1.4%; branch 2 at q = (1/7, 1/5, 0), ×4, 25 cm⁻¹, 2.1 km/s, 0.31 ps, 1.2%; branch 2 at q = (1/7, 0, 1/5), ×2, 28 cm⁻¹, 2.5 km/s, 0.52 ps, 1.2%; branch 3 at q = (0, 1/5, 0), ×2, 27 cm⁻¹, 3.5 km/s, 0.21 ps, 1.1%; branch 1 at q = (1/7, 0, 1/5), ×2, 27 cm⁻¹, 2.7 km/s, 0.36 ps, 1.0%; branch 17 at q = (2/7, 1/5, 1/5), ×4, 399 cm⁻¹, 1.4 km/s, 1.2 ps, 0.9%; branch 18 at q = (0, 4/5, 2/5), ×4, 404 cm⁻¹, 1.3 km/s, 1.2 ps, 0.9%. The modes nearest Γ also stand for the longer waves that the mesh misses, so their shares, and those of the lowest frequencies, depend on the mesh. The four-phonon rates are sampled at random, so the lifetime and share of a mode that is scattered mostly that way can be far off.", "It would be 5% higher without four-phonon scattering, the same with one isotope of each element, and the same by relaxation times, which treat every collision as resisting the flow. Tunnelling between modes gives 99% of it, or 5.3 W/(m K), which is left out of the shares of the heat above. In grains of 100 nm, whose walls scatter every phonon, it is 5.38 W/(m K), or 100% as much. That includes 5.3 W/(m K) of tunnelling, which was calculated again with the walls' scattering added to the modes' widths. Of the heat in those grains, tunnelling aside, half is carried below 396 cm⁻¹ and nine tenths below 410, and the lowest three branches carry 15%. Tunnelling isn't calculated again for the mean values without four-phonon scattering and with one isotope of each element, but is held at 5.3 W/(m K).", "By the fitted force constants, the lowest optical mode at Γ is 45 cm⁻¹, with 49% of its kinetic energy on H (17% on H3 and 16% on H7) and 48% on C (41% on C1); and the lowest mode of the waves that double the cell, at q = (0, 0, 1/2), is 29 cm⁻¹, with 34% of its kinetic energy on C (20% on C1 and 14% on C2), 34% on S, 20% on N and 13% on H. Under 40 cm⁻¹ the fit can be off by tens of cm⁻¹, and can hide a weak instability. A mode can be low because its atoms are heavy, so these shares needn't show which atom is held most loosely.", "At 300 K its phonons are strongly damped. Heat then also shifts their frequencies, which is left out, and can change the value by a third or more. The widths and the four-phonon share may be too high, and the conductivity too low, since the crystal has stiff bonds, with phonons up to 3086 cm⁻¹, and where such bonds swing, as in a molecular ion, this method can overstate four-phonon scattering. Hydrogen's zero-point motion is large, and its effect on the force constants is left out. In our test, r²SCAN gave LiH 1.5 times its measured conductivity, and NaH 3 times a pressed pellet's.", "In its harmonic spectrum, by frozen waves, a mode at Γ or on the zone's boundary is too soft, beside the calculation's noise, to be sure of its frequency or that it's real."]}, "run_times": {"this_property": ["Drawing of randomly displaced supercells: 4 s on 4 vCPUs (AMD EPYC).", "r²SCAN+rVV10 single point, 146 runs: from 3 s (66 atoms, 2×2×2 k-mesh) to 19 s (88 atoms, 2×2×2 k-mesh) on 16 vCPUs, summing to 23 min.", "r²SCAN DFPT permittivity and Born charges with their ground state (22 atoms, 48 k-points, further k-points of its own for the field's response): 13 s on 16 vCPUs (Intel Xeon).", "phono3py and FourPhonon, phonon Boltzmann transport with three-phonon scattering and randomly sampled four-phonon processes, after a fit of force constants to given forces (22 atoms, 350 three-phonon q-points): 20 min on 16 vCPUs (AMD EPYC).", "Together these used 12 vCPU-hours."]}}